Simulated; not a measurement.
{"formula": "CH8CuN2O5P2", "space_group": "C2/c", "property": "band gap", "method": {"name": "HSE06, without phonons or spin–orbit coupling", "program": "dft", "known_error": "In our tests on nine magnetic oxides of copper, HSE06's gap was always wider than the measured one, by 1.4 eV on average."}, "notes": ["The least direct gap is taken within one spin.", "HSE06's band edges were sought on its k-mesh, at points where the ground state's bands lie at or near their edges, and where its own levels pointed to a narrower gap. So a place that symmetry doesn't fix is usually taken from those bands, and is only rough.", "Excitations within a partly filled d shell can absorb light far below this gap.", "Coordinates of k are in the reciprocal axes of the conventional cell.", "The remaining notes are on the crystal's structure and ground state.", "r²SCAN binds monovalent Cu in oxides too weakly against divalent Cu and the metal, by about 0.1 eV for each Cu atom in our test against measurement. So it makes Cu₂O unstable against CuO and Cu, though the real one is stable.", "r²SCAN+rVV10 can choose the wrong magnetic order, or give one to a crystal that really has none."], "caution": "The crystal's structure or ground state is in some doubt; see the notes after the results.", "structure": {"cell": {"a": 11.878, "b": 7.375, "c": 8.174, "beta": 99.43}, "sites": [["N", "8f", 0.074, 0.4275, 0.3619], ["H", "8f", 0.0652, 0.4368, 0.8785], ["H", "8f", 0.1142, 0.3526, 0.4581], ["H", "8f", 0.2235, 0.0483, 0.3421], ["H", "8f", 0.2263, 0.2589, 0.1704], ["Cu", "4a", 0, 0, 0], ["C", "4e", 0, 0.3344, 0.25], ["P", "8f", 0.1795, 0.1245, 0.7963], ["O", "4e", 0, 0.1635, 0.25], ["O", "8f", 0.0973, 0.1784, 0.913], ["O", "8f", 0.1361, 0.1337, 0.6109]], "relaxed_in": "r²SCAN+rVV10", "starting_structure": "a measured one from the Crystallography Open Database"}, "values": {"band_gap_eV": 4.04, "gap_type": "indirect, but nearly direct", "valence_top_at": "zone-boundary point k = (0.5, 0.5, 0)", "conduction_bottom_at": "near k = (0.5, 0, −0.25)", "least_direct_gap_eV": 4.06, "least_direct_gap_at": "zone-boundary point k = (0.5, 0.5, 0)", "sizes_of_the_largest_moments_within_atomic_spheres_μB": {"Cu": 0.79}}, "ground_state": {"method": "r²SCAN+rVV10", "program": "dft", "energy_above_hull_meV_per_atom": 246, "band_gap_eV": 1.2, "magnetic_order": "ferromagnetic", "kind_of_order_is_decided_in_this_method": false}, "notes_on_the_results": {"notes": ["Both edges belong to the minority spin.", "The remaining notes are on the crystal's structure and ground state.", "Its volume ends 5% smaller than in the measured structure from which it began. The calculation leaves out thermal and zero-point expansion.", "The magnetic order is undecided, since the lowest states are too close to rank with confidence.", "The gap depends on the order: in r²SCAN+rVV10 and on the same k-points, another state, with opposed spins and no net moment, has a gap that is 0.21 eV wider."]}, "run_times": {"this_property": ["HSE06 single point with band energies (38 atoms, 3×3×3 k-mesh, bands at 6 k-points, spin-polarised): 50 s on 16 vCPUs (AMD EPYC)."]}}